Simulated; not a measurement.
{"formula": "SnS", "space_group": "P-1", "property": "Seebeck coefficient against doping and temperature", "of": {"carriers": "holes"}, "method": {"name": "Boltzmann equation at a constant relaxation time, on HSE06's bands with spin–orbit coupling, as our own script fitted them to its levels and r²SCAN's", "program": "The DFT code and BoltzTraP2 26.3.1", "known_error": "In our tests on 16 doped crystals with gaps under 1 eV in r²SCAN, it missed 66 measured coefficients by 20 μV/K in the median, and nine in ten by under 70."}, "notes": ["BoltzTraP2 interpolated the bands from 633 k-points that symmetry leaves distinct, and misses further points near the edges by about 5 meV.", "Each mass is that of one parabolic band with as many holes and the same conductivity or Seebeck coefficient.", "The values without an axis are for grains of all orientations side by side. In so low a symmetry the axes are the conductivity's principal ones, which are found anew at each doping and temperature.", "While one sign of carrier conducts, the coefficient depends on how the relaxation time changes with energy, and not on its length. The second set of values has scattering in proportion to the density of states, which in doped crystals missed measurements by more, nearly always falling short, and sometimes had the wrong sign.", "The highest power factor is sought among the dopings of 10¹⁷ to 10²¹ per cm³ that give the coefficient the carriers' own sign, and leave the Fermi level within 0.5 eV of the gap.", "Doping only moves the Fermi level in the static crystal's bands, which is crude at 10²¹ per cm³. Phonon drag and polarons are left out, and whether the crystal can be so doped or so heated isn't calculated."], "caution": "Some of these results are doubtful; see the notes after them.", "values": {"net_doping_per_cm3": [1e+18, 1e+19, 1e+20, 1e+21], "seebeck_coefficient_microvolt_per_K": {"300 K": [414, 227, 93, 21], "600 K": [530, 335, 163, 49], "900 K": [578, 400, 215, 78]}, "seebeck_coefficient_with_scattering_by_density_of_states_microvolt_per_K": {"300 K": [338, 154, 50, -32], "600 K": [448, 255, 97, -27], "900 K": [469, 317, 138, -9]}, "seebeck_coefficient_by_axis_microvolt_per_K": {"best conducting": {"300 K": [419, 232, 96, 13], "600 K": [533, 338, 163, 38], "900 K": [591, 398, 210, 65]}, "second": {"300 K": [412, 224, 85, 25], "600 K": [522, 328, 157, 52], "900 K": [576, 396, 212, 81]}, "third": {"300 K": [398, 209, 88, 44], "600 K": [528, 335, 179, 87], "900 K": [509, 426, 250, 122]}}, "conductivity_over_relaxation_time_1e18_per_ohm_m_s": {"300 K": [0.098, 0.94, 7.6, 48], "600 K": [0.08, 0.79, 7.1, 44], "900 K": [0.069, 0.67, 6.2, 39]}, "conductivity_over_relaxation_time_by_axis_1e18_per_ohm_m_s": {"best conducting": {"300 K": [0.18, 1.8, 15, 87], "600 K": [0.16, 1.5, 14, 79], "900 K": [0.13, 1.3, 12, 70]}, "second": {"300 K": [0.076, 0.73, 5.6, 35], "600 K": [0.06, 0.59, 5.1, 32], "900 K": [0.05, 0.48, 4.4, 28]}, "third": {"300 K": [0.034, 0.31, 2.0, 22], "600 K": [0.025, 0.24, 2.1, 20], "900 K": [0.024, 0.22, 2.1, 19]}}, "undoped_seebeck_coefficient_microvolt_per_K": {"600 K": -197, "900 K": -188}, "undoped_seebeck_coefficient_with_scattering_by_density_of_states_microvolt_per_K": {"600 K": -531, "900 K": -424}, "undoped_seebeck_coefficient_by_axis_microvolt_per_K": {"best conducting": {"600 K": -809, "900 K": -599}, "second": {"600 K": 645, "900 K": 427}, "third": {"600 K": 246, "900 K": 98}}, "undoped_conductivity_over_relaxation_time_1e18_per_ohm_m_s": {"600 K": 0.00034, "900 K": 0.016}, "undoped_conductivity_over_relaxation_time_by_axis_1e18_per_ohm_m_s": {"best conducting": {"600 K": 0.00055, "900 K": 0.026}, "second": {"600 K": 0.00032, "900 K": 0.014}, "third": {"600 K": 0.00015, "900 K": 0.0068}}, "undoped_carriers_of_each_sign_per_cm3": {"600 K": 1600000000000000.0, "900 K": 8.3e+16}, "fermi_level_below_the_valence_band_top_eV": {"300 K": [-0.06, 0.01, 0.12, 0.39], "600 K": [-0.18, -0.06, 0.09, 0.37], "900 K": [-0.34, -0.16, 0.04, 0.33]}, "conductivity_mass_in_electron_masses": {"300 K": [0.29, 0.3, 0.37, 0.59], "600 K": [0.35, 0.36, 0.39, 0.64], "900 K": [0.42, 0.42, 0.45, 0.73]}, "seebeck_mass_in_electron_masses": {"300 K": [0.54, 0.56, 0.71, 0.69], "600 K": [0.66, 0.67, 0.74, 0.83], "900 K": [0.75, 0.75, 0.79, 0.91]}, "highest_power_factor_over_relaxation_time_1e10_W_per_m_K2_s": {"300 K": 6.5, "600 K": 20, "900 K": 33}, "doping_at_that_power_factor_per_cm3": {"300 K": 7e+19, "600 K": 2e+20, "900 K": 3e+20}, "seebeck_coefficient_at_that_power_factor_microvolt_per_K": {"300 K": 106, "600 K": 126, "900 K": 149}, "gap_of_these_bands_eV": 0.99}, "structure": {"cell": {"a": 5.819, "b": 5.918, "c": 6.058, "alpha": 77.24, "beta": 77.13, "gamma": 89.79}, "sites": [["Sn", "2i", 0.2207, 0.4695, 0.2477], ["Sn", "2i", 0.2765, 0.0718, 0.7425], ["S", "2i", 0.2009, 0.9203, 0.1925], ["S", "2i", 0.3005, 0.5074, 0.804]], "relaxed_in": "r²SCAN+rVV10", "starting_structure": "a calculated one from the Alexandria database"}, "ground_state": {"method": "r²SCAN+rVV10", "program": "dft", "energy_above_hull_meV_per_atom": 17, "magnetic_order": "none"}, "notes_on_the_results": {"notes": ["The bands are r²SCAN's, corrected by a fit to HSE06's own levels at 52 k-points. Near the edges the fit misses a point that is left out of it by about 3 meV, on average.", "The bands have a gap of 0.99 eV, against a gap of 0.76 eV in r²SCAN with spin–orbit coupling. HSE06 was made self-consistent on a thin k-mesh, which can widen a narrow gap by about 0.05 eV.", "Within 0.3 eV of their top, the valence bands have maxima at a point near k = (0.42, 0.42, 0.65) (2 valleys) and at a point near k = (0.32, −0.31, 0.47) (2 valleys, 0.17 eV lower). Here k is in the reciprocal axes of the conventional cell. Valleys with a barrier of under 15 meV between them count as one.", "The undoped crystal's own electrons and holes change the coefficient by 10 μV/K or more up to 10¹⁸ per cm³ at 900 K, and the second set's often at heavier doping and lower temperature too. Those values hang on the gap, and on giving electrons and holes the same relaxation time.", "The undoped values hang on the gap, and the coefficient above all on the assumption that electrons and holes have the same relaxation time. At 600 and 900 K they hold only for a perfect crystal, since a real one's defects can outnumber so few carriers. At 300 K the gap is too wide for the sums to give them.", "The remaining notes are on the crystal's structure and ground state.", "The crystal lies 17 meV per atom above another structure of this formula, a measured one (COD 8104281) in space group Pnma.", "At its size, the gap in r²SCAN+rVV10 is typically 20 to 40% too narrow, by our tests, and can be under half the real one."]}, "run_times": {"this_property": ["r²SCAN single point, 2 runs (8 atoms): 10 s (48 k-points) and 15 s (200 k-points) on 4 vCPUs (AMD EPYC).", "r²SCAN single point with band energies (8 atoms, 48 k-points, bands at 191 k-points): 9 s on 16 vCPUs (AMD EPYC).", "r²SCAN single point with band energies, 2 runs (8 atoms, 48 k-points): 11 s (bands at 30 k-points) and 14 s (bands at 75 k-points) on 4 vCPUs (AMD EPYC).", "r²SCAN+SOC single point with band energies, 8 runs (8 atoms, 48 k-points): from 8 s (bands at 14 k-points) to 47 s (bands at 151 k-points) on 16 vCPUs (Intel Xeon), summing to 3.7 min.", "Gaussian-process model of a hybrid's correction to the bands, 3 runs: 1 s each on 4 vCPUs (AMD EPYC), summing to 3 s.", "HSE06+SOC single point with band energies, 2 runs (8 atoms, 3×3×3 k-mesh, light settings): 1.8 min (bands at 21 k-points) and 2.1 min (bands at 17 k-points) on 16 vCPUs (Intel Xeon).", "BoltzTraP2, band interpolation and Boltzmann transport (8 atoms, 7 bands, 633 irreducible k-points): 5 s on 4 vCPUs (AMD EPYC).", "BoltzTraP2, band interpolation and search for valleys (8 atoms, 7 bands, 633 irreducible k-points): 4 s on 4 vCPUs (AMD EPYC).", "Together these used 2.1 vCPU-hours."]}}